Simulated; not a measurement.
{"material": "amorphous SiO₂/largely crystalline HfO₂ with an oxide layer of 50% Dy and 50% In, at 3.6×10¹⁴ cations/cm²", "family": "thinner and thicker dipole layers between amorphous silica and largely crystalline hafnia", "design": {"dopant": "Dy", "codopant": "In", "share": 50, "cations": 4}, "added_cations_1e14_per_cm2": {"Dy": 1.81, "In": 1.81}, "method": "Learned potentials made this structure. NEP89 quenched the two films, and PET-MAD relaxed them, and then, with every mass set to 25 u, melted the middle of the stack at 5000 K, held it at 3200 K for 4.5 ps, cooled it to 1400 K in 9 ps and then to 100 K, and relaxed it. r²SCAN in our DFT code at 500 eV (PAW, Γ point, dipole correction) then relaxed it for up to 12 steps, towards 0.12 eV/Å. Atoms tagged 0 stayed where the potentials put them, and those tagged 2 moved as one body. The undoped stacks' and crystalline oxides' values were calculated beforehand in our DFT code, with the same PAW files. A threshold shift is the vacuum step of a blank, which is the same stack with a layer of HfO₂, less this stack's. The learned potential is poor for open 4f shells, so it melted Y in place of Dy, and only the DFT relaxation tells the two apart. There Dy is trivalent, with its 4f electrons held in the core, so their levels are left out of the gap. The blank's layer has as many cations as this one. What HSE06 adds to the blank is taken from a blank with eight. No cell was tested for whether bonds still join the silica to the hafnia.", "check_against_measurements": "At this dose the method failed its check. With La, Al and Y, mean shifts from the blank were 0.165 V off, where predicting no shift gives 0.166, though the three came out in the measured order. From the stack with no layer, which wasn't the check's zero, they were 0.05 V off. The measured values were interpolated or scaled from other doses, and the other elements and quantities are unchecked at this one. Measured with Dy alone, in other stacks: about −0.25 V from a 1 nm cap, of which an unknown share reached the interface (Van Elshocht et al., Journal of Vacuum Science and Technology B 27, 209, 2009). No measured shift was compared for In.", "limits": "There is no silicon channel, gate metal or fixed charge, and the layer was put at the interface by hand. The potentials have no explicit long-range electrostatics. PET-MAD's energies favour large dipoles more than r²SCAN's do, so it probably exaggerates differences between layers. The slab's free faces can set its gap. The melt's height is fixed by an assumed volume for each oxide, which the added thickness mostly repeats.", "note": "This is one small glass. Its step scatters from glass to glass by 0.6 to 1.2 V, depending on the layer, so only the mean of many is a prediction. A state's shares are as our DFT code divides it among the atoms, and another division would give other shares.", "caution": "Some of these results are doubtful; see the notes after them.", "zero_of_the_shifts": "The blank only adds HfO₂ to HfO₂, which should shift nothing, yet its vacuum step lies 0.21 ± 0.05 V from that of the stack with no layer, for an unknown cause. So the zero of these shifts is unsure by about that much, and those from the blank were mostly more negative than the measured ones. This layer's mean shift is negative from the blank and positive from the stack with no layer, so the calculation doesn't show which way it moves a threshold.", "threshold_shift_of_all_cells_V": {"mean": -0.118, "standard_error": 0.064, "cells": 128, "mean_from_the_stack_with_no_layer": 0.095}, "r2SCAN": {"vacuum_step_hafnia_less_silica_eV": -1.643, "slab_gap_eV": 3.942, "highest_filled_state_shares": {"O": 0.94, "Si": 0.02, "Hf": 0.01, "Dy": 0.0, "In": 0.02}, "lowest_empty_state_shares": {"O": 0.41, "Si": 0.0, "Hf": 0.55, "Dy": 0.0, "In": 0.03}, "threshold_shift_V": 0.22, "largest_force_left_eV_per_angstrom": 0.106, "dopants": {"Dy": {"effective_coordination_number": 5.67, "oxygen_bond_angstrom": 2.28, "share_of_its_oxygens_on_Si": 0.2, "share_of_its_oxygens_on_Hf": 0.9}, "In": {"effective_coordination_number": 4.86, "oxygen_bond_angstrom": 2.131, "share_of_its_oxygens_on_Si": 0.5, "share_of_its_oxygens_on_Hf": 0.7}}, "Si_O_Si_bridges": 42, "oxygens_on_one_Si": 12, "O_O_bonds": 0}, "HSE06_on_that_structure": {"vacuum_step_hafnia_less_silica_eV": -1.768, "slab_gap_eV": 4.967}, "structure_from_the_learned_potentials": {"cell_angstrom": [10.5, 10.5, 28.0], "elements": "O Si Si Si O O O Si O O O O O O O Si O O Si Si O O Si O O Si O O Si O Si O Si O Si O O O Si O O O O O Si Si O O O Si O O O O Si O O Si O O O O O Si O Si O Si Si Si O O O O Hf O O O Hf Hf O Hf O Hf Hf O O Hf O O O O Hf O O O O Hf Hf O O O Hf O O Hf O O O O Hf O Hf Hf O O Hf Hf Hf O O O O O O O O O Hf O O Hf Hf Hf Hf O O O O Hf O O O O O O Dy In O Dy O O O In", "tags": "0001010110010101001110110111000101111000000100001001010101111010110001011212121111122222121211121222222211212221121212112122121111212212112221111111111111", "positions_angstrom": [[7.743, 0.365, 5.634], [9.655, 6.299, 8.253], [7.18, 1.645, 6.509], [8.345, 7.02, 10.781], [1.966, 5.513, 5.836], [2.985, 3.832, 9.871], [10.245, 7.582, 7.468], [2.749, 9.749, 10.308], [2.001, 0.606, 10.791], [6.762, 8.245, 5.439], [7.498, 1.3, 8.087], [9.839, 0.483, 10.782], [8.402, 5.485, 7.602], [4.497, 9.882, 13.276], [0.429, 5.288, 8.174], [7.364, 1.796, 14.477], [3.124, 0.401, 6.86], [3.268, 7.054, 7.598], [0.984, 8.918, 13.856], [3.418, 4.036, 11.436], [6.853, 6.452, 10.542], [9.973, 4.476, 5.882], [5.317, 6.416, 11.051], [5.128, 7.659, 12.077], [5.882, 6.712, 7.427], [9.842, 6.497, 13.302], [8.319, 9.728, 12.636], [7.245, 10.419, 10.217], [1.796, 0.036, 7.73], [5.55, 1.588, 6.31], [4.544, 6.226, 8.185], [2.695, 8.597, 11.492], [3.195, 3.532, 8.277], [9.362, 6.247, 9.823], [0.751, 3.781, 12.385], [8.43, 1.96, 13.303], [9.228, 7.01, 14.713], [1.057, 1.199, 8.625], [6.973, 10.341, 8.636], [4.412, 6.795, 5.3], [4.245, 4.676, 7.802], [9.366, 8.758, 5.448], [4.045, 2.17, 8.385], [4.732, 5.019, 11.623], [7.913, 9.271, 6.028], [8.308, 4.665, 6.205], [7.144, 5.593, 5.401], [2.264, 9.379, 8.776], [2.063, 4.684, 12.066], [2.872, 6.86, 6.02], [5.365, 10.351, 8.278], [4.476, 6.66, 9.71], [7.734, 9.245, 7.677], [4.372, 9.948, 10.582], [6.051, 6.814, 5.815], [0.441, 2.811, 10.993], [7.751, 3.126, 6.179], [8.558, 9.962, 11.062], [7.248, 0.202, 14.986], [1.364, 10.29, 13.123], [0.527, 7.583, 13.002], [1.903, 3.441, 7.265], [8.555, 6.826, 12.354], [0.908, 4.65, 6.742], [10.205, 4.95, 12.919], [4.253, 9.036, 11.948], [0.64, 10.018, 6.759], [0.274, 8.526, 6.268], [4.538, 0.976, 7.428], [0.68, 1.354, 10.248], [1.712, 7.989, 5.63], [3.704, 2.744, 12.369], [6.521, 7.909, 15.257], [2.152, 5.756, 20.879], [10.178, 2.269, 18.596], [10.125, 2.261, 20.672], [8.825, 0.69, 18.327], [2.153, 9.257, 20.882], [4.8, 2.262, 18.668], [4.667, 5.569, 18.527], [5.927, 2.177, 17.09], [9.782, 5.696, 18.481], [8.31, 9.117, 16.816], [3.619, 9.256, 22.279], [6.283, 0.513, 21.177], [7.398, 2.264, 20.88], [4.87, 5.762, 20.695], [6.283, 7.51, 21.178], [1.074, 2.216, 17.067], [4.914, 0.509, 22.652], [2.18, 8.386, 14.859], [7.729, 4.013, 22.696], [9.747, 9.209, 18.517], [5.997, 4.003, 19.084], [0.817, 4.038, 19.02], [7.396, 9.262, 20.882], [0.628, 7.487, 18.914], [3.618, 2.255, 22.279], [8.875, 2.261, 22.26], [10.168, 7.511, 22.627], [7.727, 0.514, 22.695], [10.124, 5.76, 20.672], [3.617, 5.756, 22.277], [4.87, 9.261, 20.696], [0.537, 5.5, 16.864], [2.009, 0.346, 17.209], [2.47, 7.505, 22.695], [6.085, 0.488, 19.077], [2.471, 4.006, 22.695], [4.914, 7.507, 22.652], [1.039, 0.506, 21.16], [5.841, 5.607, 16.966], [8.207, 8.816, 14.501], [1.038, 4.006, 21.157], [3.19, 8.952, 17.367], [2.47, 0.505, 22.7], [3.833, 2.225, 14.281], [8.875, 5.76, 22.26], [2.042, 4.147, 17.077], [3.493, 0.706, 18.566], [10.169, 4.008, 22.628], [5.651, 7.528, 18.808], [10.166, 0.51, 22.628], [4.914, 4.009, 22.653], [3.506, 3.757, 18.442], [4.871, 2.263, 20.696], [10.113, 9.551, 14.637], [3.242, 0.675, 15.57], [4.667, 9.45, 18.619], [0.573, 9.451, 17.052], [2.153, 2.254, 20.881], [7.131, 7.336, 17.153], [1.038, 7.507, 21.157], [8.874, 9.26, 22.26], [7.245, 0.542, 17.07], [7.397, 5.761, 20.88], [8.344, 5.769, 17.003], [8.061, 2.336, 15.911], [7.728, 7.51, 22.694], [6.283, 4.012, 21.178], [10.124, 9.26, 20.672], [8.833, 3.754, 18.461], [0.808, 0.491, 19.068], [5.833, 2.318, 14.295], [8.582, 7.511, 18.748], [3.064, 6.005, 17.437], [1.578, 7.473, 16.818], [7.242, 3.957, 17.062], [5.701, 9.674, 16.97], [4.365, 9.136, 15.223], [3.127, 3.598, 15.488], [0.944, 2.691, 13.559], [8.785, 8.521, 10.38], [10.243, 1.006, 13.396]]}, "structure_after_r2SCAN": {"cell_angstrom": [10.5, 10.5, 28.0], "elements": "O Si Si Si O O O Si O O O O O O O Si O O Si Si O O Si O O Si O O Si O Si O Si O Si O O O Si O O O O O Si Si O O O Si O O O O Si O O Si O O O O O Si O Si O Si Si Si O O O O Hf O O O Hf Hf O Hf O Hf Hf O O Hf O O O O Hf O O O O Hf Hf O O O Hf O O Hf O O O O Hf O Hf Hf O O Hf Hf Hf O O O O O O O O O Hf O O Hf Hf Hf Hf O O O O Hf O O O O O O Dy In O Dy O O O In", "tags": "0001010110010101001110110111000101111000000100001001010101111010110001011212121111122222121211121222222211212221121212112122121111212212112221111111111111", "positions_angstrom": [[7.743, 0.365, 5.634], [9.655, 6.299, 8.253], [7.18, 1.645, 6.509], [8.354, 6.89, 10.821], [1.966, 5.513, 5.836], [2.969, 3.777, 9.878], [10.245, 7.582, 7.468], [2.783, 9.668, 10.284], [2.005, 0.481, 10.81], [6.762, 8.245, 5.439], [7.498, 1.3, 8.087], [9.895, 0.237, 10.753], [8.402, 5.485, 7.602], [4.508, 9.729, 13.194], [0.429, 5.288, 8.174], [7.388, 1.078, 14.314], [3.124, 0.401, 6.86], [3.268, 7.054, 7.598], [1.18, 8.665, 13.646], [3.494, 3.734, 11.436], [6.897, 6.21, 10.744], [9.973, 4.476, 5.882], [5.325, 6.194, 11.101], [5.067, 7.457, 12.13], [5.882, 6.712, 7.427], [10.136, 6.289, 13.106], [8.282, 9.393, 12.535], [7.267, 10.415, 10.21], [1.796, 0.036, 7.73], [5.55, 1.588, 6.31], [4.544, 6.226, 8.185], [2.715, 8.472, 11.417], [3.195, 3.532, 8.277], [9.38, 6.155, 9.841], [0.789, 3.527, 12.333], [8.443, 1.42, 13.172], [9.829, 6.632, 14.648], [1.057, 1.199, 8.625], [6.973, 10.341, 8.636], [4.412, 6.795, 5.3], [4.245, 4.676, 7.802], [9.366, 8.758, 5.448], [4.045, 2.17, 8.385], [4.756, 4.788, 11.629], [7.913, 9.271, 6.028], [8.308, 4.665, 6.205], [7.144, 5.593, 5.401], [2.264, 9.379, 8.776], [2.2, 4.322, 12.223], [2.872, 6.86, 6.02], [5.365, 10.351, 8.278], [4.567, 6.575, 9.738], [7.734, 9.245, 7.677], [4.417, 9.808, 10.54], [6.051, 6.814, 5.815], [0.46, 2.637, 10.951], [7.751, 3.126, 6.179], [8.535, 9.805, 11.02], [7.195, -0.531, 14.783], [1.686, 10.174, 13.277], [0.683, 7.448, 12.63], [1.903, 3.441, 7.265], [8.703, 6.788, 12.423], [0.908, 4.65, 6.742], [10.276, 4.784, 12.578], [4.273, 8.859, 11.864], [0.64, 10.018, 6.759], [0.274, 8.526, 6.268], [4.538, 0.976, 7.428], [0.672, 1.194, 10.233], [1.712, 7.989, 5.63], [3.829, 2.332, 12.17], [6.782, 7.128, 14.895], [2.135, 4.894, 20.574], [10.196, 1.444, 18.287], [10.108, 1.399, 20.367], [8.849, -0.141, 18.123], [2.136, 8.395, 20.576], [4.768, 1.404, 18.36], [4.661, 4.735, 18.192], [5.963, 1.332, 16.837], [9.834, 4.864, 18.138], [8.43, 8.379, 16.521], [3.602, 8.393, 21.974], [6.266, -0.35, 20.872], [7.381, 1.402, 20.574], [4.853, 4.9, 20.39], [6.266, 6.648, 20.872], [1.101, 1.34, 16.756], [4.896, -0.353, 22.346], [2.305, 7.895, 14.562], [7.712, 3.15, 22.391], [9.822, 8.385, 18.198], [5.981, 3.155, 18.774], [0.836, 3.182, 18.714], [7.378, 8.4, 20.577], [0.663, 6.629, 18.553], [3.601, 1.393, 21.974], [8.858, 1.398, 21.955], [10.15, 6.649, 22.321], [7.71, -0.349, 22.39], [10.107, 4.898, 20.367], [3.6, 4.894, 21.972], [4.853, 8.399, 20.391], [0.568, 4.637, 16.534], [2.086, -0.498, 16.958], [2.453, 6.643, 22.39], [6.093, -0.375, 18.771], [2.454, 3.144, 22.39], [4.897, 6.645, 22.347], [1.022, -0.356, 20.855], [5.881, 4.823, 16.67], [8.356, 8.237, 14.266], [1.021, 3.143, 20.852], [3.261, 8.064, 17.046], [2.453, -0.357, 22.395], [3.934, 1.326, 13.924], [8.858, 4.897, 21.954], [2.076, 3.281, 16.703], [3.508, -0.202, 18.376], [10.152, 3.145, 22.323], [5.666, 6.651, 18.557], [10.149, -0.352, 22.322], [4.897, 3.147, 22.348], [3.51, 2.904, 18.096], [4.854, 1.4, 20.391], [10.234, 9.232, 14.344], [3.505, -0.103, 15.539], [4.692, 8.552, 18.334], [0.651, 8.608, 16.742], [2.136, 1.392, 20.576], [7.191, 6.55, 16.836], [1.021, 6.645, 20.852], [8.857, 8.398, 21.954], [7.271, -0.288, 16.897], [7.38, 4.899, 20.575], [8.392, 4.955, 16.65], [8.148, 1.499, 15.761], [7.711, 6.648, 22.389], [6.266, 3.149, 20.873], [10.106, 8.398, 20.367], [8.857, 2.942, 18.187], [0.823, -0.364, 18.768], [5.888, 1.647, 14.115], [8.612, 6.697, 18.405], [3.091, 5.156, 17.043], [1.566, 6.636, 16.366], [7.256, 3.15, 16.814], [5.846, 8.669, 16.745], [4.485, 8.457, 14.983], [3.169, 2.648, 15.182], [0.767, 2.517, 13.571], [8.614, 8.374, 10.261], [10.347, 0.716, 13.466]]}, "notes_on_the_results": {"known_limit": "Where our DFT code holds a lanthanide's 4f shell in the core, it uses pslibrary's PAW files with an added f projector. That projector was set by agreement with VASP, so a repeat in VASP isn't wholly independent. "}, "run_times": ["melt and quench of 2 cells with the learned potential PET-MAD, 64 runs (154 atoms): 1,740 to 5,097 s each on 4 vCPUs (AMD EPYC, Intel Xeon).", "r²SCAN relaxation in our DFT code, 128 runs (154 atoms): 79 to 1,364 s each on 16 vCPUs (AMD EPYC, Intel Xeon).", "HSE06 single point in our DFT code, 4 runs (154 atoms): 399 to 471 s each on 16 vCPUs (AMD EPYC)."]}